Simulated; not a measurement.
{"formula": "Cu2HgSiS4", "space_group": "Pmn2_1", "property": "point defect", "of": {"defect": "interstitial H"}, "method": {"name": "r²SCAN supercell at one k-point, searched from several starting structures in PBEsol, corrected for its size, and set against HSE06's band edges", "program": "VASP 6.6.1, with our DFT code for the band edges and the permittivity, and pydefect 0.10.1 for the correction", "known_error": "Hydrogen's levels were 0.07 eV from measured ones on average in eight semiconductors; formation energies were 0.5 eV off for Schottky and Frenkel pairs, nearly all in halides, and a like calculation of neutral oxygen vacancies was 0.8 eV off."}, "notes": ["Charges from +1 to −1 were calculated, in a supercell of 64 atoms whose images lie 11.8 Å apart. There, at one mean-value k-point, away from Γ, VASP relaxed twelve defect structures with PBEsol, and then, with r²SCAN, the best at each charge that the defect held. A relaxation stops, often at its first step in the second functional, once it is predicted to gain under 4 meV more in the first or 8 meV in the second, and that gain is counted. One that runs out of steps may have up to 50 meV left. The size correction (after Kumagai and Oba) uses a static permittivity of 10.2 to 15.0 by axis.", "H₂ is taken as no richer than at 1000 K and 1 bar, and all else is at 0 K. Steam and hydrogen's other gaseous compounds are counted only as solids at 0 K, so in a crystal that hydrogen reduces easily the true formation energy is higher.", "Only its likeliest places were calculated, so a lower one may have been missed. Only the nearest neighbours are listed, so longer bonds may be left out.", "The remaining notes are on the crystal's structure and ground state.", "r²SCAN puts Cu's and Ag's filled d levels too high, so such a compound's gap is typically 0.6 to 1.1 eV too narrow, and can close."], "values": {"host_band_gap_eV": 1.64, "stable_charges": [1, -1], "transition_levels": [{"charges": "+1/-1", "above_valence_band_eV": 1.2, "below_conduction_band_eV": 0.43}], "formation_energy_with_fermi_level_at_valence_band_top_eV": {"+1": 0.74, "0": 2.21, "-1": 3.15}, "formation_energy_with_fermi_level_in_mid_gap_eV": 1.56, "growth_for_these_energies": {"favours_the_defect": "most", "chemical_potentials_from_elements_at_0_K_eV": {"H": -0.71}, "in_equilibrium_with": ["H₂ gas at 1000 K and 1 bar"]}}, "structure": {"cell": {"a": 7.609, "b": 6.447, "c": 6.266}, "sites": [["Cu", "4b", 0.2489, 0.1734, 0], ["Hg", "2a", 0, 0.3478, 0.4948], ["Si", "2a", 0, 0.6813, 0.0055], ["S", "2a", 0, 0.3576, 0.0893], ["S", "2a", 0, 0.7116, 0.6647], ["S", "4b", 0.2228, 0.8407, 0.1362]], "relaxed_in": "r²SCAN", "starting_structure": "a calculated one from the Materials Project"}, "ground_state": {"method": "r²SCAN", "program": "our DFT code", "energy_above_hull_meV_per_atom": 0, "magnetic_order": "none"}, "notes_on_the_results": {"notes": ["Aligned by the mean electrostatic potential, HSE06's valence-band top lies 0.72 eV below r²SCAN's, and its conduction-band bottom 0.17 eV above r²SCAN's, whose gap is 0.75 eV with the supercell's settings. These values leave out spin–orbit coupling, which hardly changes the ground state's gap. Unless it is said below, a deep level stays put while those edges move, so its depth changes by that edge's shift.", "The level (+1/−1) takes more than one electron at once (negative U), and there the charge 0 lies 0.27 eV higher.", "At a charge of +1, it has 1 S at 1.36 Å, and one Hg atom has moved 0.9 Å away from it. At a charge of −1, it has 1 Si at 1.47 Å.", "The following capture's numbers are only for information, and aren't settled, since its level may in truth be shallow. At a charge of −1 the defect can capture a hole from the valence-band top, which frees 0.94 eV. The atoms then rearrange, by 11.2 amu^½ Å in mass-weighted distance, and give 0.23 eV to phonons, so the emission peaks at 0.71 eV. Of that relaxation, 0.05 eV is the correction for the cell's size, mostly for the ions' polarisation beyond it. The motion and its forces are only those within the cell. An atom moves by 1.5 Å or more, so that distance is too long if a like site lies nearer. By the forces that set off that motion, the phonons' mean energy is 67 meV, and so the Huang–Rhys factor is 3.5. That makes the band 0.29 eV wide at half its height in the cold, and 0.31 eV at 300 K. The two states' parabolas cross 0.54 eV up, which is the classical barrier to capture without light. Any error in HSE06's gap passes into these energies. This capture is at the level (0/−1), 0.94 eV above the valence-band top and 0.70 eV below the conduction-band bottom. That isn't among the levels above, since the state at a charge of 0 misses being stable by 0.27 eV where it comes nearest. In that state, with one unpaired electron and 45% of the atoms' spin on one Hg and one S, it has 1 S at 1.43 Å."]}, "run_times": {"this_property": ["Our DFT code, r²SCAN single point (16 atoms, 36 k-points): 13 s on 4 vCPUs (AMD EPYC).", "Our DFT code, HSE06 single point with band energies (16 atoms, 54 k-points, bands at 2 k-points): 2.4 min on 16 vCPUs (AMD EPYC).", "Our DFT code, r²SCAN single point with band energies (16 atoms, 64 k-points, bands at 4 k-points): 13 s on 4 vCPUs (AMD EPYC).", "Our DFT code, r²SCAN DFPT Γ-point phonons, permittivity and Born charges with their ground state (16 atoms, 120 k-points, 504-point k-mesh for the density and further k-points of its own for the field's response): 3.1 min on 16 vCPUs (AMD EPYC).", "pydefect, finite-size charge corrections, 13 runs: 2 s each on 4 vCPUs (Intel Xeon), summing to 26 s.", "Its runs, timed or not, include those on the perfect crystal, and any on an element, but not those behind its hull of competing phases."]}}